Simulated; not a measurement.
{"formula": "HoCu3Fe4O12", "space_group": "Im-3", "property": "lattice thermal conductivity", "of": {"temperature_K": 300}, "method": {"name": "the phonons' Boltzmann equation with three-phonon, four-phonon and isotope scattering but none by spins, and wave-like tunnelling between branches, on forces from r²SCAN+U", "program": "Our DFT code, phono3py 4.13 and FourPhonon 1.3, with our own scripts for the force constants and the isotopes' scattering", "known_error": "In our test of r²SCAN near 300 K on 7 crystals with such strongly damped phonons, it was typically a factor of 1.4 from the measured value, and mostly too low. None of those was a metal or a magnet, or held hydrogen. Our tests used an earlier version of our scripts."}, "notes": ["The conductivity is a mean over directions, for the perfect lattice as it is at 0 K, whether or not that survives to this temperature.", "The force constants were fitted to the forces in 26 randomly displaced supercells, with Born charges found by perturbation theory in our DFT code with PBEsol+U, on the crystal as relaxed in that, with a U of 3.5 eV on Fe.", "The forces are those of the antiferromagnetic state that was calculated, at 0 K. Heat that the spins carry is left out, and so is their scattering of phonons. That scattering would lower the lattice's part, above all where the spins are disordered. In our test at 300 K, MnF₂, MnO and MnTe, and NiO and Fe₂O₃ with a U, came out at 0.7 to 1.4 times their measured conductivities, but Cr₂O₃ at 3.4 times.", "The strongest bonds set the cubic forces' share, which says little of a loosely held atom.", "The carriers' medians are weighted by the heat that each mode carries, and that of the free path needn't be the product of the other two. These medians follow whichever modes still carry the heat, so more scattering can raise them.", "Branches are counted from the lowest at each wavevector.", "The phonons' mesh has 343 wavevectors, and a listed mode's share of the heat is that of all its equivalent wavevectors together. The modes nearest Γ also stand for the longer waves that the mesh misses, so their shares, and those of the lowest frequencies, depend on the mesh.", "Tunnelling between branches is in the conductivity, and is left out of the shares of the heat and of the medians.", "The 4f levels of Ho, which scatter phonons and hold heat in a real crystal, are left out.", "The heat capacity and the diffusivity too are the vibrations' alone.", "Wavevectors q are in the reciprocal axes of the conventional cell.", "Our tests of these vibrations against measurement had no crystal with a partly filled 4f shell in the core.", "The remaining notes are on the crystal's structure and ground state.", "The measured crystal that matches it was made under high pressure, and may be only metastable at normal pressure.", "Ho is calculated as trivalent, with its 4f electrons held in the core, so their moment and levels are left out. Its PAW file is pslibrary's, regenerated with an added f projector that was set by agreement with VASP.", "r²SCAN binds monovalent Cu in oxides too weakly against divalent Cu and the metal, by about 0.1 eV for each Cu atom in our test against measurement. So it makes Cu₂O unstable against CuO and Cu, though the real one is stable.", "In our tests on oxides, the gap in r²SCAN with a U missed measured ones by 0.5 eV on average, and was about as often too wide as too narrow.", "r²SCAN+U can choose the wrong magnetic order, or give one to a crystal that really has none."], "caution": "Some of these results are doubtful; see the notes after them.", "structure": {"cell": {"a": 7.357}, "sites": [["Ho", "2a", 0, 0, 0], ["Cu", "6b", 0, 0.5, 0.5], ["Fe", "8c", 0.25, 0.25, 0.25], ["O", "24g", 0, 0.1644, 0.3078]], "relaxed_in": "r²SCAN+U (U = 2.5 eV on Fe)", "starting_structure": "a measured one from the Crystallography Open Database"}, "values": {"conductivity_W_per_m_K": 2.3, "isotopically_pure_conductivity_W_per_m_K": 2.3, "conductivity_in_100_nm_grains_W_per_m_K": 2.1, "frequency_below_which_heat_is_carried_in_100_nm_grains_cm-1": {"50%": 147, "90%": 514}, "percent_of_heat_by_the_lowest_three_branches_in_100_nm_grains": 22, "lattice_thermal_diffusivity_mm2_per_s": 0.72, "isochoric_heat_capacity_MJ_per_m3_K": 3.18, "heat_carriers": {"median_free_path_nm": 2.4, "median_speed_km_per_s": 2.6, "median_lifetime_ps": 0.95, "percent_of_heat_capacity_that_carries_half_the_heat": 3.3}, "frequency_below_which_heat_is_carried_cm-1": {"50%": 120, "90%": 493}, "percent_of_heat_by_frequency_cm-1": {"0 to 100": 40, "100 to 200": 26, "200 to 300": 18, "300 to 400": 4, "400 to 500": 3, "500 to 600": 8, "over 600": 2}, "percent_of_heat_by_branch": {"1": 6, "2": 22, "3": 2, "4": 8, "5": 9, "6": 9, "7 to 60": 45}, "modes_that_carry_the_most_heat": [{"branch": 2, "at": "q = (1/7, 1/7, 0)", "equivalent_wavevectors": 12, "frequency_cm-1": 36, "speed_km_per_s": 3.6, "lifetime_ps": 18, "percent_of_heat": 18.6}, {"branch": 6, "at": "q = (2/7, 1/7, 1/7)", "equivalent_wavevectors": 24, "frequency_cm-1": 120, "speed_km_per_s": 6.4, "lifetime_ps": 0.69, "percent_of_heat": 3.4}, {"branch": 1, "at": "q = (1/7, 1/7, 0)", "equivalent_wavevectors": 12, "frequency_cm-1": 32, "speed_km_per_s": 2.6, "lifetime_ps": 5.7, "percent_of_heat": 3.1}, {"branch": 5, "at": "q = (1/7, 1/7, 0)", "equivalent_wavevectors": 12, "frequency_cm-1": 59, "speed_km_per_s": 3.7, "lifetime_ps": 1.7, "percent_of_heat": 1.9}, {"branch": 15, "at": "q = (3/7, 3/7, 2/7)", "equivalent_wavevectors": 24, "frequency_cm-1": 206, "speed_km_per_s": 3.4, "lifetime_ps": 1.4, "percent_of_heat": 1.5}, {"branch": 2, "at": "q = (2/7, 0, 0)", "equivalent_wavevectors": 6, "frequency_cm-1": 49, "speed_km_per_s": 3.0, "lifetime_ps": 4.8, "percent_of_heat": 1.4}, {"branch": 6, "at": "q = (1/7, 1/7, 0)", "equivalent_wavevectors": 12, "frequency_cm-1": 79, "speed_km_per_s": 4.9, "lifetime_ps": 1.2, "percent_of_heat": 1.4}, {"branch": 6, "at": "q = (2/7, 0, 0)", "equivalent_wavevectors": 6, "frequency_cm-1": 102, "speed_km_per_s": 6.3, "lifetime_ps": 1.0, "percent_of_heat": 1.4}], "heat_capacity_weighted_anharmonic_linewidth_percent_of_frequency": 4.0, "cubic_forces_at_classical_thermal_displacements_percent_of_harmonic": 14, "four_phonon_percent_of_heat_carrying_phonons_scattering": 13, "tunnelling_percent_of_conductivity": 27}, "ground_state": {"method": "r²SCAN+U", "program": "our DFT code", "energy_above_hull_meV_per_atom": 28, "magnetic_order_without_4f_moments": "antiferromagnetic"}, "notes_on_the_results": {"notes": ["The isotopes' scattering is by Tamura's formula, with each atom's density of modes from our own sum over 16,666 wavevectors, in place of phono3py's widths. The Boltzmann equation's time includes two further solutions that were made as checks.", "The conductivity may not be converged, since in the relaxation-time approximation it changes by 12% between a coarser mesh of phonons and this one.", "The conductivity would be 13% higher without four-phonon scattering, and 1% higher in the relaxation-time approximation.", "Our own correction for the longest sound waves, which phono3py's mesh samples poorly, gives 8% of the conductivity.", "The grains' walls are taken to scatter every phonon. The conductivity in grains includes 0.62 W/(m K) of tunnelling, which was calculated again with the walls' scattering added to the modes' widths.", "Tunnelling isn't calculated again for the mean values without four-phonon scattering and with one isotope of each element, but is held at 0.62 W/(m K).", "By the fitted force constants, the lowest optical mode at Γ is 50 cm⁻¹, with 67% of its kinetic energy on Ho, 12% on Fe, 11% on O and 10% on Cu; and the lowest mode of the waves that double the cell, at N, is 51 cm⁻¹, moving the atoms mostly across the wavevector, with 90% of its kinetic energy on Ho. A mode can be low because its atoms are heavy, so these shares needn't show which atom is held most loosely.", "At 300 K its phonons are strongly damped. Heat then also shifts their frequencies, which is left out, and can change the value by a third or more.", "A separate calculation of its harmonic spectrum, by frozen waves, found no imaginary mode at its own wavevectors."]}, "run_times": {"this_property": ["Drawing of randomly displaced supercells: 3 s on 4 vCPUs (AMD EPYC).", "Our DFT code, r²SCAN+U single point, 30 runs (spin-polarised): from 67 s (160 atoms, 4 k-points) to 7.6 min (200 atoms, 12 k-points) on 16 vCPUs (AMD EPYC), summing to 81 min.", "Our DFT code, PBEsol+U single point (40 atoms, 3×3×3 k-mesh, spin-polarised): 23 s on 4 vCPUs (AMD EPYC).", "Our DFT code, PBEsol+U single point, 2 runs (40 atoms, spin-polarised): 16 s (5×5×5 k-mesh) and 19 s (128 k-points) on 16 vCPUs (AMD EPYC).", "Our DFT code, PBEsol+U relaxation (40 atoms, 54 k-points, spin-polarised, 6 steps): 61 s on 16 vCPUs (AMD EPYC).", "Our DFT code, PBEsol+U single point with band energies, 2 runs (40 atoms, 5×5×5 k-mesh, spin-polarised): 28 s (bands at 19 k-points) and 37 s (bands at 37 k-points) on 16 vCPUs (AMD EPYC).", "Our DFT code, PBEsol+U DFPT permittivity and Born charges with their ground state (40 atoms, 5×5×5 k-mesh, 8×8×8 k-mesh for the field's response in a reduced basis, spin-polarised): 7.5 min on 32 vCPUs (AMD EPYC).", "phono3py and FourPhonon, phonon Boltzmann transport with three-phonon scattering and randomly sampled four-phonon processes, after a fit of force constants to given forces (20 atoms, 343 three-phonon q-points): 2.7 min on 16 vCPUs (AMD EPYC).", "Together these used 27 vCPU-hours."]}}